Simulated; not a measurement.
{"formula": "LuFeO3", "space_group": "Pnma", "property": "relaxed structure and ground state", "method": {"name": "rev-vdW-DF2", "program": "VASP 6.6.1", "in_general": "The crystal is relaxed with density functional theory in VASP, a plane-wave PAW code, using rev-vdW-DF2, a nonlocal van der Waals functional, with spin. DFT starts from a learned potential's guess (PET-MAD or PET-OMat) where that lies near the starting structure, and from the starting structure too where the guess goes far. A few collinear magnetic orders are tried wherever a moment survives, and the relaxation keeps the starting symmetry unless such an order lowers it. All this is at 0 K, for perfectly ordered crystals, without zero-point energy, spin–orbit coupling or a Hubbard U. VASP gives the energies, forces and stresses, and our own optimiser moves the atoms and the cell, with the stress corrected for the finite cutoff.", "caveats": ["This functional's exchange is a GGA's, which makes a magnetic insulator's gap far too narrow, or closes it. In our test rev-vdW-DF2 gave NiCl₂ 1.0 eV, where HSE06 gave 4.2."]}, "notes": ["This functional's exchange is a GGA's, which makes a magnetic insulator's gap far too narrow, or closes it. In our test rev-vdW-DF2 gave NiCl₂ 1.0 eV, where HSE06 gave 4.2."], "structure": {"cell": {"a": 5.592, "b": 7.539, "c": 5.176}, "sites": [["Lu", "4c", 0.0767, 0.25, 0.4764], ["Fe", "4a", 0, 0, 0], ["O", "4c", 0.4541, 0.25, 0.6237], ["O", "8d", 0.1913, 0.5622, 0.6883]], "relaxed_in": "rev-vdW-DF2", "starting_structure": "a measured one from the Crystallography Open Database", "before_relaxation": {"space_group": "Pnma", "cell": {"a": 5.547, "b": 7.565, "c": 5.213}, "sites": [["Lu", "4c", 0.0715, 0.25, 0.48], ["Fe", "4a", 0, 0, 0], ["O", "4c", 0.4539, 0.25, 0.6199], ["O", "8d", 0.1929, 0.5621, 0.6893]]}}, "values": {"volume_Å3_per_atom": 10.91, "density_g_per_cm3": 8.49, "formation_energy_eV_per_atom": -2.555, "band_gap_eV": 0.48, "least_direct_gap_eV": 0.48, "magnetic_order": "antiferromagnetic", "net_spin_moment_μB_per_formula_unit": 0.0, "largest_atomic_spin_moment_μB": 3.48}, "measured": ["Measured at an unlisted temperature: a = 5.547 Å, b = 7.565 Å and c = 5.213 Å (Marezio et al., Acta Crystallographica B 26, 2008, 1970; COD 2107090). The relaxed volume is 0.2% smaller. In the measured cell, the relaxed fractional coordinates put every atom within 0.04 Å of its measured place."], "notes_on_the_results": {"notes": ["Relaxed LuFeO₃: space group Pnma, 20 atoms in the primitive cell, 10.91 Å³ per atom, 8.49 g/cm³", "Neighbours: Lu has 8 O at 2.18 to 2.67 Å [1 more O at 3.18 Å]. Fe has 6 O (2 at 1.99, 2 at 2.01 and 2 at 2.04 Å) [FeO₆ octahedron]. O1 has 2 Fe at 2.01 Å and 2 Lu at 2.18 and 2.24 Å. O2 has 2 Fe at 1.99 and 2.04 Å and 3 Lu (1 at 2.23, 1 at 2.43 and 1 at 2.67 Å). The shortest Lu–Fe distance is 3.03 Å, Lu–Lu 3.65 Å and Fe–Fe 3.77 Å.", "Formation energy: −2.555 eV per atom, from hcp Lu (space group P6_3/mmc), ferromagnetic bcc Fe (space group Im-3m) and O₂ molecules.", "Magnetism: antiferromagnetic, with no net moment. Spins are opposed in all of the Fe–Fe pairs at 3.77 Å and in all at 3.81 Å. The spins form alternating (110) layers, 2.2 Å apart. The pairs that O bridges at over 140° are Fe–O–Fe at 3.81 Å (142°), all opposed. The moments within atomic spheres, whose radii are about 0.4 of each atom's shortest bond and so grow with it, are Fe ±3.48 μB.", "This is the lowest state found from 30 collinear starts. On one structure close to the final one, rougher runs with fewer k-points give the states these energies in meV per Fe, by the share of Fe–Fe pairs that are opposed: this order (all at 3.77 Å and all at 3.81 Å), −207; none at 3.77 Å and all at 3.81 Å, −122; half at 3.77 Å and half at 3.81 Å, −63; none at 3.77 Å and half at 3.81 Å, −49; parallel, 0. With each relaxed and with the full k-points, this state lies 142 meV per Fe below parallel spins. The list leaves out further states, from −38 up. In the list, the states at −122, −63, −49 and 0 are metals.", "Band gap (rev-vdW-DF2): 0.48 eV, direct, at the zone-boundary point k = (0, 0.5, 0.5). Here k is in the reciprocal axes of the conventional cell."]}, "run_times": {"this_calculation": ["VASP, rev-vdW-DF2 single point, 41 runs: from 91 s (20 atoms, 72 k-points, light settings) to 2.5 h (40 atoms, 36 k-points, spin-polarised, light settings) on 32 vCPUs, summing to 10 h.", "The learned potential PET-OMat, finite-difference Hessian to precondition DFT's relaxation, 8 runs: from 10 s (20 atoms) to 22 s (40 atoms) on 4 vCPUs, summing to 2.0 min.", "VASP, rev-vdW-DF2 relaxation, 8 runs (spin-polarised): from 11 min (20 atoms, 54 k-points, 5 steps) to 4.1 h (40 atoms, 48 k-points, 11 steps) on 32 vCPUs, summing to 7.9 h.", "VASP, rev-vdW-DF2 single point with band energies (20 atoms, 96 k-points, bands at 232 k-points, spin-polarised): 33 min on 32 vCPUs (Intel Xeon).", "Together these used 600 vCPU-hours."]}}